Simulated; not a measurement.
{"formula": "Ni6Ir2Ge", "space_group": "P-1", "property": "band gap", "method": {"name": "HSE06, without phonons or spin–orbit coupling", "program": "dft", "known_error": "In our tests HSE06 closed several narrow gaps, of up to 0.3 eV, and an optical one of 0.75 eV. A zero can also be false where the real crystal has a lower symmetry."}, "notes": ["The remaining notes are on the crystal's structure and ground state.", "r²SCAN can give a metal moments that are too large, or that the real one lacks, and can choose the wrong order."], "values": {"band_gap_eV": 0.0}, "structure": {"cell": {"a": 4.456, "b": 6.231, "c": 7.996, "alpha": 104.14, "beta": 100.08, "gamma": 91.1}, "sites": [["Ni", "2i", 0.0512, 0.3107, 0.4204], ["Ni", "2i", 0.0662, 0.808, 0.916], ["Ni", "2i", 0.1628, 0.4155, 0.7423], ["Ni", "2i", 0.2708, 0.0319, 0.5806], ["Ni", "2i", 0.3828, 0.134, 0.913], ["Ni", "2i", 0.3892, 0.6416, 0.4226], ["Ir", "2i", 0.1715, 0.9234, 0.2542], ["Ir", "2i", 0.2808, 0.5272, 0.0852], ["Ge", "2i", 0.4924, 0.7452, 0.7434]], "relaxed_in": "r²SCAN", "starting_structure": "a calculated one from the Alexandria database"}, "ground_state": {"method": "r²SCAN", "program": "dft", "energy_above_hull_meV_per_atom": 62, "band_gap_eV": 0.0, "band_gap_with_spin_orbit_eV": 0.0, "magnetic_order": "ferromagnetic"}, "notes_on_the_results": {"notes": ["Neither spin has a gap at the Fermi level in HSE06.", "HSE06's result is from a start with a U on the d or f orbitals (but none in the result), which ends 4 meV per atom below the usual start, with no atom moved."]}, "run_times": {"this_property": ["HSE06 single point with band energies, 2 runs (18 atoms, 72 k-points, bands at 15 k-points, spin-polarised): 8.7 to 11 min each on 16 vCPUs (Intel Xeon).", "HSE06 single point (18 atoms, 72 k-points, spin-polarised): 7.8 min on 16 vCPUs (Intel Xeon).", "Together these used 7.4 vCPU-hours."]}}